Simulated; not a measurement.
{"formula": "C9H11Cl3N6Pt", "space_group": "P2_1/m", "property": "Bader charges", "method": {"name": "r²SCAN+rVV10, with Bader's analysis of the density", "program": "our DFT code", "known_error": "In our tests on over 100 crystals, our DFT code's and VASP's mean charges of an element differed by 0.01 e in the median, and by about 0.3 e at most, in perchlorates, where our DFT code's match a calculation with all the electrons."}, "notes": ["Sites are numbered by element in the order of the structure's list, and are given only where an element's atoms differ by 0.05 e or more.", "A Bader charge is not an oxidation state: in a salt it's usually smaller, and in an alloy it also counts how the atoms share the space.", "Our own script averages the atoms' charges, and gives any maximum of the density on a bond between two like atoms of a non-metal or metalloid to those atoms.", "The values leave out spin–orbit coupling.", "The remaining notes are on the crystal's structure and ground state.", "In a crystal of molecules, the gap in r²SCAN+rVV10 was typically 35 to 45% narrower than by G₀W₀ in our tests."], "structure": {"cell": {"a": 6.822, "b": 13.351, "c": 7.544, "beta": 94.51}, "sites": [["Pt", "2e", 0.1826, 0.25, 0.4889], ["C", "2e", 0.3298, 0.25, 0.8809], ["C", "2e", 0.5076, 0.25, 0.9841], ["C", "2e", 0.651, 0.25, 0.8622], ["C", "4f", 0.2737, 0.0697, 0.2562], ["C", "4f", 0.4064, 0.5481, 0.6849], ["C", "4f", 0.4313, 0.0096, 0.2162], ["N", "2e", 0.3713, 0.25, 0.7094], ["N", "2e", 0.5671, 0.25, 0.6955], ["N", "4f", 0.3382, 0.1401, 0.3729], ["N", "4f", 0.467, 0.6265, 0.5931], ["H", "2e", 0.1806, 0.25, 0.9181], ["H", "2e", 0.5297, 0.25, 0.127], ["H", "2e", 0.809, 0.25, 0.8837], ["H", "4f", 0.121, 0.0676, 0.2082], ["H", "4f", 0.2546, 0.5248, 0.6701], ["H", "4f", 0.3954, 0.6675, 0.4911], ["H", "4f", 0.4274, 0.5539, 0.1277], ["Cl", "2e", 0.9562, 0.25, 0.2388], ["Cl", "4f", -0.0004, 0.1269, 0.6152]], "relaxed_in": "r²SCAN+rVV10", "starting_structure": "a measured one from the Crystallography Open Database"}, "values": {"mean_charges_e": {"Pt": 1.29, "C": 0.3, "N": -0.8, "H": 0.2, "Cl": -0.46}, "charges_of_unlike_sites_e": {"C1": 0.42, "C2": -0.04, "C3": 0.46, "C4": 0.46, "C5": 0.44, "C6": 0.01, "N1": -0.77, "N2": -0.81, "N3": -0.74, "N4": -0.86, "H1": 0.12, "H2": 0.09, "H3": 0.11, "H4": 0.14, "H5": 0.16, "H6": 0.54, "H7": 0.12}, "mean_basin_volumes_Å3": {"Pt": 13.5, "C": 11.0, "N": 10.9, "H": 5.2, "Cl": 29.3}}, "ground_state": {"method": "r²SCAN+rVV10", "program": "our DFT code", "energy_above_hull_meV_per_atom": 304, "magnetic_order": "none"}, "notes_on_the_results": {"notes": ["The basins leave out 6% of the cell, where the density is under 0.001 electrons per bohr³."]}, "run_times": {"this_property": ["Our DFT code, r²SCAN+rVV10 single point with Bader charges (60 atoms, 60 k-points): 64 s on 16 vCPUs (Intel Xeon)."]}}